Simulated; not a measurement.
{"material": "amorphous SiO₂/largely crystalline HfO₂ with an oxide layer of 75% Tm and 25% Po", "family": "dipole layers between amorphous silica and largely crystalline hafnia", "design": {"dopant": "Po", "codopant": "Tm", "share": 75}, "added_cations_1e14_per_cm2": {"Po": 1.81, "Tm": 5.44}, "method": "Learned potentials made this structure. NEP89 quenched the two films, and PET-MAD relaxed them, and then, with every mass set to 25 u, melted the middle of the stack at 5000 K, held it at 3200 K for 4.5 ps, cooled it to 1400 K in 9 ps and then to 100 K, and relaxed it. r²SCAN in our DFT code at 500 eV (PAW, Γ point, dipole correction) then relaxed it for up to 12 steps, towards 0.12 eV/Å. Atoms tagged 0 stayed where the potentials put them, and those tagged 2 moved as one body. The undoped stacks' and crystalline oxides' values were calculated beforehand in our DFT code, with the same PAW files. A threshold shift is the vacuum step of a blank, which is the same stack with a layer of HfO₂, less this stack's. The learned potential is poor for open 4f shells, so it melted Lu in place of Tm, and only the DFT relaxation tells the two apart. There Tm is trivalent, with its 4f electrons held in the core, so their levels are left out of the gap.", "check_against_measurements": "This method missed its check: for six elements, differences between mean shifts were 0.32 V off, where 0.25 was allowed and predicting no change gives 0.44. That supports a large change's direction, and not its size. The other quantities are unchecked. No measured shift was compared for Po. No measured shift was compared for Tm.", "limits": "There is no silicon channel, gate metal or fixed charge, and the layer was put at the interface by hand. The potentials have no explicit long-range electrostatics. PET-MAD's energies favour large dipoles more than r²SCAN's do, so it probably exaggerates differences between layers. The slab's free faces can set its gap. The melt's height is fixed by an assumed volume for each oxide, which the added thickness mostly repeats.", "note": "This is one small glass. Its step scatters from glass to glass by 0.6 to 1.2 V, depending on the layer, so only the mean of many is a prediction. A state's shares are as our DFT code divides it among the atoms, and another division would give other shares.", "caution": "Some of these results are doubtful; see the notes after them.", "zero_of_the_shifts": "The blank only adds HfO₂ to HfO₂, which should shift nothing, yet its vacuum step lies 0.26 ± 0.05 V from that of the stack with no layer, for an unknown cause. So the zero of these shifts is unsure by about that much, and those from the blank were mostly more negative than the measured ones.", "threshold_shift_of_all_cells_V": {"mean": -0.529, "standard_error": 0.073, "cells": 125, "mean_from_the_stack_with_no_layer": -0.262}, "r2SCAN": {"vacuum_step_hafnia_less_silica_eV": -0.489, "slab_gap_eV": 1.996, "highest_filled_state_shares": {"O": 0.95, "Si": 0.0, "Hf": 0.05, "Po": 0.0, "Tm": 0.0}, "lowest_empty_state_shares": {"O": 0.45, "Si": 0.03, "Hf": 0.0, "Po": 0.51, "Tm": 0.01}, "threshold_shift_V": -0.9, "largest_force_left_eV_per_angstrom": 0.047, "dopants": {"Po": {"effective_coordination_number": 3.36, "oxygen_bond_angstrom": 2.076, "share_of_its_oxygens_on_Si": 0.43, "share_of_its_oxygens_on_Hf": 0.29}, "Tm": {"effective_coordination_number": 5.2, "oxygen_bond_angstrom": 2.193, "share_of_its_oxygens_on_Si": 0.56, "share_of_its_oxygens_on_Hf": 0.44}}, "Si_O_Si_bridges": 41, "oxygens_on_one_Si": 14, "O_O_bonds": 0}, "structure_from_the_learned_potentials": {"cell_angstrom": [10.5, 10.5, 29.0], "elements": "O O O Si O O Si Si O O O O O O Si O O Si Si O O O Si O O Si Si Si Si O O O Si Si O O O O O O O O O Si O Si O O O O O O Si Si Si O Si O Si O Si O O Si O Si Si O O O O O O O Hf O O O Hf O O O Hf O O O O Hf Hf Hf O Hf Hf Hf O Hf Hf O Hf O Hf Hf O O O Hf Hf O O O O O Hf O O O Hf O O O Hf Hf O Hf O Hf Hf O O O O O O O O O Hf O O O O O O O Po O O Tm O Tm O O Po Tm O O O O Tm O Tm O O Tm O", "tags": "001010111011001110000110000011110101011110001100110011000111111100001100212122211211121222112121112111212212211112122212222121111112221122221212111111111111111111111", "positions_angstrom": [[1.993, 1.491, 8.851], [4.124, 2.274, 7.454], [4.589, 8.626, 12.728], [9.264, 4.665, 5.93], [8.845, 9.066, 10.035], [5.684, 2.677, 5.423], [4.917, 9.06, 9.301], [3.836, 4.429, 11.001], [7.981, 0.916, 10.247], [8.797, 4.752, 7.484], [6.61, 3.827, 16.411], [0.61, 5.878, 9.769], [2.145, 7.383, 7.914], [10.11, 0.345, 8.606], [6.155, 6.098, 9.775], [9.716, 7.577, 11.898], [3.512, 3.409, 9.761], [0.971, 0.713, 7.844], [4.201, 2.12, 5.848], [4.209, 0.537, 5.486], [8.827, 8.846, 5.94], [3.642, 3.417, 12.332], [8.658, 10.407, 9.167], [0.707, 1.694, 6.561], [6.186, 9.282, 5.919], [2.077, 8.446, 6.682], [9.853, 7.606, 6.249], [4.667, 9.713, 6.307], [6.836, 0.266, 11.247], [2.034, 7.901, 12.314], [5.995, 1.502, 11.938], [6.672, 4.99, 8.7], [0.854, 7.152, 8.879], [6.642, 2.318, 13.206], [7.365, 2.613, 7.554], [5.286, 5.149, 10.794], [4.688, 10.034, 7.896], [10.46, 10.234, 11.828], [9.056, 5.142, 11.974], [0.846, 8.462, 9.935], [3.683, 2.301, 14.78], [10.065, 7.369, 7.876], [2.804, 2.816, 5.275], [7.881, 3.848, 8.471], [5.951, 9.861, 10.258], [4.115, 3.576, 13.91], [1.689, 9.894, 7.286], [1.978, 3.761, 7.552], [0.039, 3.096, 11.397], [7.399, 6.689, 10.652], [3.549, 8.567, 6.006], [7.71, 10.076, 7.943], [3.286, 8.871, 11.832], [9.015, 3.583, 11.447], [2.926, 2.761, 8.421], [8.186, 3.61, 5.257], [1.425, 3.113, 6.167], [5.432, 7.475, 9.142], [10.156, 8.854, 10.936], [7.541, 7.01, 13.297], [8.322, 6.623, 11.963], [8.165, 2.718, 12.6], [3.56, 9.014, 10.226], [2.07, 5.505, 15.024], [9.304, 6.249, 5.513], [7.235, 2.443, 5.931], [7.643, 9.903, 6.332], [7.726, 0.898, 5.641], [8.409, 3.504, 9.948], [2.842, 5.601, 11.215], [0.268, 4.088, 5.596], [0.856, 7.983, 5.698], [8.37, 4.853, 23.691], [9.148, 8.289, 19.925], [1.826, 3.101, 23.315], [9.383, 1.369, 20.07], [8.368, 1.354, 23.686], [0.354, 10.102, 21.929], [9.741, 8.351, 22.216], [7.205, 2.25, 18.327], [7.221, 4.626, 19.45], [0.352, 3.103, 21.928], [6.242, 8.032, 17.221], [6.918, 1.343, 14.46], [9.139, 1.507, 15.642], [3.077, 10.108, 21.732], [4.765, 1.443, 20.152], [1.827, 10.102, 23.317], [1.827, 6.6, 23.31], [7.077, 6.601, 23.318], [1.09, 4.969, 13.867], [3.207, 2.646, 19.558], [4.493, 8.353, 22.213], [4.614, 10.214, 19.095], [3.121, 8.354, 23.683], [3.274, 1.32, 16.507], [8.067, 6.525, 19.552], [10.279, 9.641, 14.818], [7.074, 3.101, 23.315], [7.871, 6.625, 17.315], [8.691, 3.157, 19.31], [0.786, 4.962, 18.435], [0.678, 1.352, 23.743], [1.437, 4.859, 16.424], [3.121, 4.851, 23.681], [9.74, 1.352, 22.216], [0.097, 0.094, 16.603], [5.93, 8.355, 23.743], [5.603, 3.1, 21.925], [2.513, 10.001, 15.84], [1.248, 1.764, 16.579], [3.952, 3.076, 17.758], [7.194, 0.951, 16.601], [3.079, 6.603, 21.727], [1.468, 3.51, 19.385], [5.605, 6.603, 21.929], [4.488, 1.351, 22.215], [0.68, 4.854, 23.741], [6.621, 9.845, 18.794], [8.328, 10.102, 21.732], [7.076, 10.102, 23.315], [9.739, 4.852, 22.216], [8.371, 8.352, 23.689], [5.699, 4.044, 18.175], [0.68, 8.349, 23.742], [4.188, 6.639, 19.377], [8.438, 10.111, 19.563], [4.317, 8.512, 17.765], [9.034, 4.656, 14.976], [2.911, 0.786, 18.567], [4.36, 4.633, 19.97], [8.327, 6.602, 21.733], [0.355, 6.601, 21.921], [5.929, 4.852, 23.74], [5.07, 5.872, 17.711], [9.734, 5.11, 19.877], [4.492, 4.851, 22.211], [5.927, 1.351, 23.742], [3.074, 3.097, 21.728], [3.12, 1.353, 23.691], [9.792, 3.7, 17.695], [8.325, 3.105, 21.731], [8.858, 0.124, 17.676], [5.607, 10.103, 21.922], [7.321, 5.477, 15.45], [2.261, 6.471, 18.626], [3.583, 4.93, 14.645], [6.288, 8.641, 13.921], [4.194, 8.523, 20.176], [9.085, 0.541, 13.719], [5.77, 3.617, 13.663], [2.078, 7.14, 15.227], [1.39, 1.433, 11.852], [0.003, 3.281, 15.549], [7.526, 9.975, 12.499], [7.042, 9.516, 15.956], [5.688, 7.365, 15.48], [5.149, 0.683, 17.066], [0.982, 5.938, 11.862], [6.309, 7.283, 19.346], [2.326, 8.121, 17.151], [0.563, 1.632, 13.651], [0.643, 9.099, 17.707], [1.677, 9.034, 14.143], [2.658, 10.298, 12.512]]}, "structure_after_r2SCAN": {"cell_angstrom": [10.5, 10.5, 29.0], "elements": "O O O Si O O Si Si O O O O O O Si O O Si Si O O O Si O O Si Si Si Si O O O Si Si O O O O O O O O O Si O Si O O O O O O Si Si Si O Si O Si O Si O O Si O Si Si O O O O O O O Hf O O O Hf O O O Hf O O O O Hf Hf Hf O Hf Hf Hf O Hf Hf O Hf O Hf Hf O O O Hf Hf O O O O O Hf O O O Hf O O O Hf Hf O Hf O Hf Hf O O O O O O O O O Hf O O O O O O O Po O O Tm O Tm O O Po Tm O O O O Tm O Tm O O Tm O", "tags": "001010111011001110000110000011110101011110001100110011000111111100001100212122211211121222112121112111212212211112122212222121111112221122221212111111111111111111111", "positions_angstrom": [[1.993, 1.491, 8.851], [4.124, 2.274, 7.454], [4.663, 8.55, 12.645], [9.264, 4.665, 5.93], [8.874, 9.038, 10.009], [5.684, 2.677, 5.423], [4.981, 9.049, 9.258], [3.938, 4.433, 10.936], [8.02, 0.903, 10.224], [8.797, 4.752, 7.484], [6.95, 3.627, 16.281], [0.594, 5.873, 9.748], [2.145, 7.383, 7.914], [10.11, 0.345, 8.606], [6.233, 6.108, 9.724], [9.801, 7.56, 11.851], [3.588, 3.369, 9.739], [0.971, 0.713, 7.844], [4.201, 2.12, 5.848], [4.209, 0.537, 5.486], [8.827, 8.846, 5.94], [3.81, 3.449, 12.265], [8.674, 10.384, 9.156], [0.707, 1.694, 6.561], [6.186, 9.282, 5.919], [2.077, 8.446, 6.682], [9.853, 7.606, 6.249], [4.667, 9.713, 6.307], [6.893, 0.24, 11.224], [2.131, 7.835, 12.213], [6.093, 1.481, 11.933], [6.665, 4.967, 8.654], [0.854, 7.152, 8.879], [6.829, 2.284, 13.155], [7.365, 2.613, 7.554], [5.37, 5.195, 10.772], [4.688, 10.034, 7.896], [10.531, 10.242, 11.743], [9.204, 5.1, 11.896], [0.884, 8.477, 9.891], [3.928, 2.255, 14.637], [10.065, 7.369, 7.876], [2.804, 2.816, 5.275], [7.881, 3.848, 8.471], [5.974, 9.869, 10.239], [4.348, 3.561, 13.814], [1.689, 9.894, 7.286], [1.978, 3.761, 7.552], [0.168, 3.037, 11.254], [7.541, 6.635, 10.543], [3.549, 8.567, 6.006], [7.71, 10.076, 7.943], [3.373, 8.805, 11.736], [9.152, 3.541, 11.37], [2.926, 2.761, 8.421], [8.186, 3.61, 5.257], [1.425, 3.113, 6.167], [5.546, 7.488, 9.082], [10.2, 8.853, 10.897], [7.641, 6.901, 13.194], [8.441, 6.565, 11.868], [8.336, 2.659, 12.516], [3.614, 8.941, 10.136], [2.342, 5.434, 14.917], [9.304, 6.249, 5.513], [7.235, 2.443, 5.931], [7.643, 9.903, 6.332], [7.726, 0.898, 5.641], [8.445, 3.492, 9.919], [2.894, 5.574, 11.039], [0.268, 4.088, 5.596], [0.856, 7.983, 5.698], [8.804, 4.72, 23.476], [9.524, 8.166, 19.696], [2.26, 2.967, 23.1], [9.792, 1.222, 19.854], [8.802, 1.221, 23.472], [0.788, 9.968, 21.715], [10.175, 8.218, 22.001], [7.544, 2.111, 18.243], [7.605, 4.508, 19.291], [0.786, 2.97, 21.713], [6.63, 7.952, 17.074], [7.138, 1.312, 14.39], [9.399, 1.458, 15.534], [3.511, 9.975, 21.517], [5.156, 1.334, 19.932], [2.26, 9.968, 23.102], [2.261, 6.467, 23.096], [7.511, 6.468, 23.104], [1.377, 4.867, 13.757], [3.545, 2.5, 19.391], [4.927, 8.22, 21.998], [4.954, 10.091, 18.924], [3.555, 8.22, 23.468], [3.571, 1.246, 16.367], [8.442, 6.399, 19.364], [10.532, 9.598, 14.711], [7.507, 2.968, 23.101], [8.242, 6.533, 17.122], [9.064, 3.028, 19.178], [1.14, 4.847, 18.284], [1.112, 1.219, 23.528], [1.743, 4.742, 16.284], [3.555, 4.718, 23.466], [10.174, 1.218, 22.001], [0.392, 0.049, 16.484], [6.363, 8.222, 23.529], [6.036, 2.967, 21.71], [2.824, 9.915, 15.702], [1.554, 1.7, 16.44], [4.283, 2.943, 17.592], [7.475, 0.863, 16.508], [3.513, 6.47, 21.512], [1.818, 3.377, 19.192], [6.039, 6.47, 21.714], [4.922, 1.218, 22.001], [1.114, 4.721, 23.526], [6.97, 9.737, 18.57], [8.762, 9.969, 21.517], [7.51, 9.968, 23.1], [10.172, 4.719, 22.001], [8.805, 8.218, 23.474], [6.064, 3.864, 18.066], [1.114, 8.216, 23.527], [4.571, 6.5, 19.174], [8.795, 9.977, 19.385], [4.68, 8.366, 17.593], [9.302, 4.635, 14.844], [3.23, 0.65, 18.417], [4.744, 4.488, 19.778], [8.761, 6.468, 21.518], [0.789, 6.468, 21.707], [6.362, 4.718, 23.525], [5.503, 5.697, 17.553], [10.122, 4.98, 19.724], [4.926, 4.718, 21.996], [6.361, 1.218, 23.527], [3.508, 2.964, 21.513], [3.553, 1.22, 23.476], [10.117, 3.613, 17.542], [8.758, 2.972, 21.516], [9.156, 0.015, 17.502], [6.041, 9.969, 21.708], [7.561, 5.34, 15.365], [2.633, 6.345, 18.442], [3.87, 4.921, 14.561], [6.417, 8.55, 13.824], [4.585, 8.376, 19.977], [9.246, 0.458, 13.664], [5.996, 3.612, 13.574], [2.305, 7.061, 15.141], [1.507, 1.403, 11.785], [0.265, 3.222, 15.399], [7.618, 9.926, 12.431], [7.357, 9.441, 15.744], [5.988, 7.25, 15.38], [5.434, 0.558, 16.911], [1.076, 5.902, 11.822], [6.701, 7.183, 19.164], [2.638, 8.069, 17.063], [0.72, 1.634, 13.56], [0.954, 9.071, 17.596], [1.906, 8.948, 14.067], [2.75, 10.243, 12.388]]}, "notes_on_the_results": {"known_limit": "Where our DFT code holds a lanthanide's 4f shell in the core, it uses pslibrary's PAW files with an added f projector. That projector was set by agreement with VASP, so a repeat in VASP isn't wholly independent. "}, "run_times": ["melt and quench of 2 cells with the learned potential PET-MAD, 64 runs (165 atoms): 2,279 to 7,648 s each on 4 vCPUs (AMD EPYC, Intel Xeon).", "r²SCAN relaxation in our DFT code, 127 runs (165 atoms): 363 to 1,879 s each on 16 vCPUs (AMD EPYC, Intel Xeon).", "HSE06 single point in our DFT code, 4 runs (165 atoms): 775 to 1,304 s each on 16 vCPUs (AMD EPYC, Intel Xeon)."]}